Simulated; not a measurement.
{"formula": "Sn3Te2S", "space_group": "C2/c", "property": "Bader charges", "method": {"name": "r²SCAN+rVV10, with Bader's analysis of the density", "program": "our DFT code", "known_error": "In our tests on over 100 crystals, our DFT code's and VASP's mean charges of an element differed by 0.01 e in the median, and by about 0.3 e at most, in perchlorates, where our DFT code's match a calculation with all the electrons."}, "notes": ["A Bader charge is not an oxidation state: in a salt it's usually smaller, and in an alloy it also counts how the atoms share the space.", "Our own script averages the atoms' charges, and gives any maximum of the density on a bond between two like atoms of a non-metal or metalloid to those atoms.", "Electrons between the atoms, as in an electride, count as an atom's unless the density has a maximum there.", "The values leave out spin–orbit coupling."], "caution": "The crystal's structure or ground state is in some doubt; see the notes after the results.", "values": {"mean_charges_e": {"Sn": 0.8, "Te": -0.69, "S": -1.02}, "mean_basin_volumes_Å3": {"Sn": 24.8, "Te": 36.6, "S": 27.9}}, "structure": {"cell": {"a": 7.411, "b": 13.392, "c": 7.551, "beta": 110.42}, "sites": [["Sn", "4c", 0.25, 0.25, 0], ["Sn", "8f", 0.2234, 0.0779, 0.5134], ["Te", "4e", 0, 0.2643, 0.25], ["Te", "4e", 0, 0.5804, 0.25], ["S", "4e", 0, 0.8983, 0.25]], "relaxed_in": "r²SCAN+rVV10", "starting_structure": "a calculated one from the Alexandria database"}, "ground_state": {"method": "r²SCAN+rVV10", "program": "our DFT code", "energy_above_hull_meV_per_atom": 68, "magnetic_order": "none"}, "notes_on_the_results": {"notes": ["The remaining notes are on the crystal's structure and ground state.", "The ground state's bands, in r²SCAN+rVV10, touch or overlap only slightly, and that functional can close a real gap."]}, "run_times": {"this_property": ["Our DFT code, r²SCAN+rVV10 single point with Bader charges (12 atoms, 5×5×5 k-mesh): 14 s on 16 vCPUs (AMD EPYC)."]}}